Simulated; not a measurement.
{"formula": "C7H6ClN5Zn", "space_group": "P2_1/c", "property": "refractive index and optical absorption", "method": {"name": "r²SCAN+rVV10 by independent particles, moved to HSE06's gap, without excitons, local fields, phonons or spin–orbit coupling", "program": "dft", "known_error": "In our tests on 54 crystals with direct gaps over 1.2 eV, it missed the refractive index measured below the gap by 3% on average, while Abbe numbers were about a quarter too high, and absorption near the edge was often only half the measured."}, "notes": ["Local fields would lower the index and the absorption most for light polarised perpendicular to its layers. In our tests on four layered semiconductors, that index less the one within the layers was 0.2 to 0.6 too high, so a large birefringence may be half the real one, and a small one many times too small or of the wrong sign.", "The onsets rest on HSE06's gap, which is too narrow in such halides, and leave out excitons, which lower a real edge and so take back part of that error. In our tests on five, that gap lay from 1.5 eV under the measured edge of absorption to 0.3 above it.", "Coordinates of k are in the reciprocal axes of the conventional cell.", "The remaining notes are on the crystal's structure and ground state.", "The gap in r²SCAN+rVV10 is typically 20 to 30% too narrow, by our tests."], "values": {"refractive_index_at_long_wavelengths": 1.71, "electronic_permittivity": 2.94, "refractive_index_at_589_nm": 1.75, "refractive_index_at_589_nm_by_polarisation": {"nearly perpendicular to the ab plane": 1.67, "along b": 1.71, "at 7° from a": 1.84}, "birefringence_at_long_wavelengths": 0.157, "birefringence_at_589_nm": 0.169, "abbe_number": 32, "onset_of_direct_absorption_at_1_per_μm_eV": 5.25, "onset_above_band_gap_eV": 0.03, "onset_of_direct_absorption_at_10_per_μm_eV": 5.27, "direct_absorption_at_589_nm_per_μm": 0, "efficiency_of_an_ideal_solar_cell_0.5_μm_thick_by_direct_absorption_percent": 0.0}, "structure": {"cell": {"a": 8.655, "b": 9.206, "c": 14.095, "beta": 124.01}, "sites": [["Zn", "4e", 0.0666, 0.2287, 0.408], ["C", "4e", 0.0272, 0.0442, 0.7337], ["C", "4e", 0.2043, 0.0752, 0.7447], ["C", "4e", 0.3145, 0.0832, 0.0918], ["C", "4e", 0.3608, 0.6307, 0.3916], ["C", "4e", 0.366, 0.5218, 0.325], ["C", "4e", 0.4673, -0.0005, 0.1663], ["C", "4e", 0.4798, 0.2111, 0.0355], ["N", "4e", 0.0406, 0.6154, 0.7148], ["N", "4e", 0.0926, 0.0599, 0.3313], ["N", "4e", 0.2057, 0.5536, 0.7503], ["N", "4e", 0.2367, 0.0513, 0.3193], ["N", "4e", 0.319, 0.1875, 0.0266], ["H", "4e", 0.1782, 0.0663, 0.6594], ["H", "4e", 0.1828, 0.0673, 0.0828], ["H", "4e", 0.2442, 0.1883, 0.7712], ["H", "4e", 0.2362, 0.6537, 0.3898], ["H", "4e", 0.4534, 0.5832, 0.7156], ["H", "4e", 0.4784, 0.204, 0.4817], ["Cl", "4e", 0.1147, 0.7085, 0.0288]], "relaxed_in": "r²SCAN+rVV10", "starting_structure": "a measured one from the Crystallography Open Database"}, "ground_state": {"method": "r²SCAN+rVV10", "program": "dft", "energy_above_hull_meV_per_atom": 231, "magnetic_order": "none"}, "notes_on_the_results": {"notes": ["Every transition is moved up by 0.99 eV, which makes the least direct gap 5.25 eV, as in HSE06. The band gap in HSE06 is 5.21 eV, and without phonons nothing is absorbed between the two.", "The transition across r²SCAN+rVV10's least direct gap, at the zone-boundary point k = (0.5, 0, 0), is weak: its Kane energy 2|p|²/m is 0.13 eV, as a mean over polarisations. The first transition at that point whose mean Kane energy is 1 eV or more lies 0.37 eV higher. But absorption is strong just above that gap, so the transition across the least direct gap doesn't describe the edge.", "The polarisations' onsets lie close together: their spread, from where one reaches 1 per μm to where all do, is 0.05 eV.", "Up to 12 eV, the mean ε₂, smoothed by 0.1 eV, has peaks of 2.9 at 6.0 eV, 3.4 at 6.4 eV and 2.8 at 7.2 eV."]}, "run_times": {"this_property": ["HSE06 single point with band energies (80 atoms, 8 k-points, bands at 5 k-points): 1.7 min on 32 vCPUs (Intel Xeon).", "r²SCAN+rVV10 single point with independent-particle optics (80 atoms, 24 k-points, 12-point k-mesh for the optics, 368 bands, k·p interpolation between the k-points): 2.0 min on 16 vCPUs (Intel Xeon).", "r²SCAN+rVV10 single point with independent-particle optics (80 atoms, 24 k-points, 1 k-point for the optics, 127 empty bands): 31 s on 16 vCPUs (AMD EPYC).", "Together these used 95 vCPU-minutes."]}}